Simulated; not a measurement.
{"formula": "Ta3C", "space_group": "R-3m", "property": "plasma frequency and Fermi velocity", "method": {"name": "r²SCAN", "program": "The DFT code and BoltzTraP2 26.3.1", "known_error": "In our tests on 28 metals, its plasma frequencies missed the measured ones by 13% in the median and were mostly too high, most of all in the magnets Fe and FeSn, at 1.7 and 2.6 times the measured."}, "notes": ["BoltzTraP2 interpolated the bands from 385 irreducible k-points. The sums over the Fermi surface are at 300 K, without spin–orbit coupling. The plasma frequency is Drude's, unscreened. All electrons are taken to have one mean free path λ, which isn't calculated. Correlations that make electrons heavier are left out."], "values": {"plasma_frequency_eV": 4.09, "rms_fermi_velocity_1e5_m_per_s": 4.68, "resistivity_times_mean_free_path_1e-16_ohm_m2": 14.4, "lowest_plasma_frequency_eV": 2.84, "highest_plasma_frequency_eV": 4.59, "resistivity_times_mean_free_path_along_best_axis_1e-16_ohm_m2": 11.5, "resistivity_times_mean_free_path_along_worst_axis_1e-16_ohm_m2": 29.1}, "structure": {"cell": {"a": 3.071, "c": 22.128}, "sites": [["Ta", "3a", 0, 0, 0], ["Ta", "6c", 0, 0, 0.2241], ["C", "3b", 0, 0, 0.5]], "relaxed_in": "r²SCAN", "starting_structure": "a calculated one from the Alexandria database"}, "ground_state": {"method": "r²SCAN", "program": "dft", "energy_above_hull_meV_per_atom": 98, "magnetic_order": "none"}, "notes_on_the_results": {"notes": ["The plasma frequency is 4.59 eV in the ab plane and 2.84 along c, with a root mean square of 4.09. On their own k-mesh, these sums have 0.44 states per eV and atom at the Fermi level.", "The resistivity times λ is 11.5 × 10⁻¹⁶ Ω m² in the ab plane and 29.1 along c, with a harmonic mean of 14.4."]}, "run_times": {"this_property": ["r²SCAN single point with band energies, 3 runs (4 atoms, 784 k-points): from 8 s (bands at 144 k-points) to 10 s (bands at 385 k-points) on 4 vCPUs (AMD EPYC), summing to 27 s.", "BoltzTraP2, band interpolation and Boltzmann transport, 2 runs (4 atoms, 4 bands): 5 s (144 irreducible k-points) and 5 s (385 irreducible k-points) on 4 vCPUs (AMD EPYC).", "Together these used 2.5 vCPU-minutes."]}}